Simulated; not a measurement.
{"formula": "K3Ca2MoO6", "space_group": "C2/m", "property": "Bader charges", "method": {"name": "r²SCAN+U (U = 2.7 eV on Mo), with Bader's analysis of the density", "program": "our DFT code", "known_error": "In our tests on over 100 crystals, our DFT code's and VASP's mean charges of an element differed by 0.01 e in the median, and by about 0.3 e at most, in perchlorates, where our DFT code's match a calculation with all the electrons."}, "notes": ["Sites are numbered by element in the order of the structure's list, and are given only where an element's atoms differ by 0.05 e or more.", "A Bader charge is not an oxidation state: in a salt it's usually smaller, and in an alloy it also counts how the atoms share the space.", "Our own script averages the atoms' charges, and gives any maximum of the density on a bond between two like atoms of a non-metal or metalloid to those atoms.", "The remaining notes are on the crystal's structure and ground state.", "The gap in r²SCAN+U may be too narrow, but a U on Mo or W can also open a gap in a crystal that is really a metal.", "r²SCAN+U can choose the wrong magnetic order, or give one to a crystal that really has none.", "A U can give moments to a compound with one d electron that really has none, as it does the metal SrVO₃, and VO₂, whose ions really pair."], "caution": "The crystal's structure or ground state is in some doubt; see the notes after the results.", "structure": {"cell": {"a": 5.783, "b": 10.116, "c": 6.369, "beta": 107.67}, "sites": [["K", "2a", 0, 0, 0], ["K", "4g", 0, 0.3301, 0], ["Ca", "4h", 0, 0.1698, 0.5], ["Mo", "2d", 0, 0.5, 0.5], ["O", "4i", 0.2813, 0, 0.6786], ["O", "8j", 0.2108, 0.3526, 0.6869]], "relaxed_in": "r²SCAN+U (U = 2.7 eV on Mo)", "starting_structure": "a calculated one from the Alexandria database"}, "values": {"mean_charges_e": {"K": 0.81, "Ca": 1.55, "Mo": 2.59, "O": -1.35}, "charges_of_unlike_sites_e": {"O1": -1.32, "O2": -1.37}, "mean_basin_volumes_Å3": {"K": 17.9, "Ca": 11.8, "Mo": 9.8, "O": 15.1}}, "ground_state": {"method": "r²SCAN+U", "program": "our DFT code", "energy_above_hull_meV_per_atom": 32, "magnetic_order": "antiferromagnetic"}, "notes_on_the_results": {"notes": ["The remaining notes are on the crystal's structure and ground state.", "The lowest calculated mixture of competing phases rests on the fitted energy of Mo, with which that metal's compounds are usually off by 0.1 eV for each of its atoms, and seldom by over 0.3. Alloys and other metal-rich compounds of Mo are left out in r²SCAN+U, and one of them might lower the mixture."]}, "run_times": {"this_property": ["Our DFT code, r²SCAN+U single point with Bader charges (24 atoms, 120 k-points, spin-polarised): 1.9 min on 16 vCPUs (Intel Xeon)."]}}